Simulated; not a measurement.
{"formula": "Rb2ZnBr4", "space_group": "P2_1/c", "property": "effective masses", "method": {"name": "r²SCAN+rVV10 without spin–orbit coupling or phonons, as the bare bands' conductivity masses, averaged over each edge's carriers at 300 K", "program": "The DFT code and BoltzTraP2 26.3.1", "known_error": "In our tests against HSE06 with spin–orbit coupling, r²SCAN's mean masses were 8% off for the electrons of 12 semiconductors and 13% off for the holes of nine, which were mostly too light."}, "notes": ["A carrier's mass is the harmonic mean over directions.", "The distance to the next band is the least at one k-point, among the states within 0.1 eV of the edge.", "The remaining notes are on the crystal's structure and ground state.", "The gap of a halide in r²SCAN+rVV10 is typically 25 to 35% too narrow, by our tests."], "values": {"electron_mass_mₑ": 0.38, "electron_masses_by_direction_mₑ": {"at 25° from the normal to the ab plane": 0.4, "across that direction": 0.38}, "electron_density_of_states_mass_mₑ": 0.37, "effective_density_of_conduction_states_at_300_K_per_cm3": 5.8e+18, "conduction_bottom_at": "Γ", "distance_to_the_next_conduction_band_eV": 0.73, "hole_mass_mₑ": 2.5, "hole_masses_by_direction_mₑ": {"at 10° from a": 0.98, "along b": 10, "at 10° from the normal to the ab plane": 13}, "hole_density_of_states_mass_mₑ": 3.9, "effective_density_of_valence_states_at_300_K_per_cm3": 1.9e+20, "valence_top_at": "Γ", "distance_to_the_next_valence_band_eV": 0.0}, "structure": {"cell": {"a": 7.487, "b": 9.576, "c": 15.439, "beta": 120.88}, "sites": [["Rb", "4e", 0.1035, 0.0104, 0.3253], ["Rb", "4e", 0.3409, 0.1186, 0.1065], ["Zn", "4e", 0.3272, 0.7246, 0.0777], ["Br", "4e", 0.1012, 0.6875, 0.6332], ["Br", "4e", 0.2169, 0.6691, 0.4165], ["Br", "4e", 0.344, 0.0241, 0.5813], ["Br", "4e", 0.3304, 0.1897, 0.8041]], "relaxed_in": "r²SCAN+rVV10", "starting_structure": "a calculated one from the Materials Project"}, "ground_state": {"method": "r²SCAN+rVV10", "program": "dft", "energy_above_hull_meV_per_atom": 0, "magnetic_order": "none"}, "run_times": {"this_property": ["r²SCAN+rVV10 single point with band energies, 6 runs (28 atoms, 12 k-points): from 19 s (bands at 25 k-points) to 92 s (bands at 320 k-points) on 16 vCPUs (AMD EPYC), summing to 5.3 min.", "BoltzTraP2, band interpolation and Boltzmann transport (28 atoms, 14 bands, 402 irreducible k-points): 18 s on 4 vCPUs (AMD EPYC).", "Together these used 87 vCPU-minutes."]}}